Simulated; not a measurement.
{"formula": "C15H10N2O2S", "space_group": "Cc", "property": "Bader charges", "method": {"name": "r²SCAN+rVV10, with Bader's analysis of the density", "program": "our DFT code", "known_error": "In our tests on over 100 crystals, our DFT code's and VASP's mean charges of an element differed by 0.01 e in the median, and by about 0.3 e at most, in perchlorates, where our DFT code's match a calculation with all the electrons."}, "notes": ["Sites are numbered by element in the order of the structure's list, and are given only where an element's atoms differ by 0.05 e or more.", "A Bader charge is not an oxidation state: in a salt it's usually smaller, and in an alloy it also counts how the atoms share the space.", "Our own script averages the atoms' charges, and gives any maximum of the density on a bond between two like atoms of a non-metal or metalloid to those atoms.", "The remaining notes are on the crystal's structure and ground state.", "In a crystal of molecules, the gap in r²SCAN+rVV10 was typically 35 to 45% narrower than by G₀W₀ in our tests."], "values": {"mean_charges_e": {"C": 0.23, "H": 0.12, "O": -1.17, "N": -1.29, "S": 0.25}, "charges_of_unlike_sites_e": {"C1": 0.82, "C2": -0.01, "C3": -0.04, "C4": -0.02, "C5": -0.03, "C6": 1.04, "C7": -0.01, "C8": -0.01, "C9": 0.45, "C10": -0.03, "C11": -0.04, "C12": -0.05, "C13": -0.23, "C14": -0.04, "C15": 1.61, "H1": 0.09, "H2": 0.08, "H3": 0.49, "H4": 0.05, "H5": 0.08, "H6": 0.1, "H7": 0.07, "H8": 0.08, "H9": 0.1, "H10": 0.07, "O1": -1.1, "O2": -1.23}, "mean_basin_volumes_Å3": {"C": 10.3, "H": 6.2, "O": 16.2, "N": 14.8, "S": 27.4}}, "structure": {"cell": {"a": 10.568, "b": 15.269, "c": 8.41, "beta": 109.67}, "sites": [["C", "4a", 0, -0.0027, 0], ["C", "4a", 0.016, 0.2913, 0.3681], ["C", "4a", 0.0451, 0.2818, 0.5413], ["C", "4a", 0.1817, 0.4092, 0.0791], ["C", "4a", 0.1938, 0.4998, 0.5971], ["C", "4a", 0.2074, 0.0797, 0.6001], ["C", "4a", 0.2707, 0.3535, 0.194], ["C", "4a", 0.2957, 0.4619, 0.7307], ["C", "4a", 0.3194, 0.1215, 0.8604], ["C", "4a", 0.3509, 0.1318, 0.0343], ["C", "4a", 0.3715, 0.3918, 0.3275], ["C", "4a", 0.3836, 0.482, 0.345], ["C", "4a", 0.403, 0.1601, 0.7792], ["C", "4a", 0.4636, 0.1802, 0.1231], ["C", "4a", 0.4786, 0.3513, 0.4684], ["H", "4a", 0.0777, 0.2609, 0.3038], ["H", "4a", 0.1014, 0.3817, 0.9744], ["H", "4a", 0.131, 0.0239, 0.3671], ["H", "4a", 0.1322, 0.2441, 0.6138], ["H", "4a", 0.1226, 0.458, 0.5056], ["H", "4a", 0.2609, 0.2831, 0.1798], ["H", "4a", 0.2861, 0.1035, 0.0968], ["H", "4a", 0.3052, 0.3913, 0.7448], ["H", "4a", 0.4721, 0.461, 0.0948], ["H", "4a", 0.4868, 0.191, 0.2571], ["O", "4a", 0.0464, 0.0838, 0.0736], ["O", "4a", 0.5099, 0.2754, 0.498], ["N", "4a", 0.1057, 0.0475, 0.4661], ["N", "4a", 0.21, 0.0757, 0.756], ["S", "4a", 0.3381, 0.1373, 0.5633]], "relaxed_in": "r²SCAN+rVV10", "starting_structure": "a measured one from the Crystallography Open Database"}, "ground_state": {"method": "r²SCAN+rVV10", "program": "our DFT code", "energy_above_hull_meV_per_atom": 220, "magnetic_order": "none"}, "notes_on_the_results": {"notes": ["The basins leave out 4% of the cell, where the density is under 0.001 electrons per bohr³.", "The remaining notes are on the crystal's structure and ground state.", "Its volume ends 6% smaller than in the measured structure from which it began. The calculation leaves out thermal and zero-point expansion."]}, "run_times": {"this_property": ["Our DFT code, r²SCAN+rVV10 single point with Bader charges (60 atoms, 80 k-points): 45 s on 16 vCPUs (AMD EPYC)."]}}